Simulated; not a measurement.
{"formula": "Ca2CoNbO6", "space_group": "P2_1/m", "property": "altermagnetism and spin splitting", "method": {"name": "r²SCAN+U (U = 2.3 eV on Co)", "program": "dft", "known_error": "Its classing of a given order agreed with a second analysis for all 137 antiferromagnets in our tests, so it is as sure as the calculated order and structure."}, "notes": ["These values belong to the calculated collinear order, which may well not be the real one, and another order would have others.", "The remaining notes are on the crystal's structure and ground state.", "In our tests on oxides, the gap in r²SCAN with a U missed measured ones by 0.5 eV on average, and was about as often too wide as too narrow.", "r²SCAN+U can choose the wrong magnetic order, or give one to a crystal that really has none."], "structure": {"cell": {"a": 5.434, "b": 7.622, "c": 5.605, "beta": 90.24}, "sites": [["Ca", "2e", 0.014, 0.25, 0.4367], ["Ca", "2e", 0.4875, 0.25, 0.9561], ["Co", "2a", 0, 0, 0], ["Nb", "2d", 0.5, 0, 0.5], ["O", "2e", 0.5975, 0.25, 0.531], ["O", "2e", 0.9186, 0.25, 0.0206], ["O", "4f", 0.2102, 0.0456, 0.6995], ["O", "4f", 0.3023, 0.0493, 0.2119]], "relaxed_in": "r²SCAN+U (U = 2.3 eV on Co)", "starting_structure": "a calculated one from the Open Quantum Materials Database"}, "values": {"is_altermagnet": false, "largest_spin_moment_within_a_sphere_μB": 2.97, "best_other_order_less_best_altermagnet_meV_per_magnetic_atom": -12}, "ground_state": {"method": "r²SCAN+U", "program": "dft", "energy_above_hull_meV_per_atom": 39, "magnetic_order": "antiferromagnetic", "kind_of_order_is_decided_in_this_method": false}, "notes_on_the_results": {"notes": ["In the calculated order, spins are opposed in all of the Co–Co pairs at 3.81 Å and in all at 5.43 Å. The real crystal's pattern can be another.", "It isn't an altermagnet, since a translation takes one spin's atoms to the other's, which makes the two spins' bands the same at every k-point. Of the orders that were searched, the best altermagnet lies 12 meV per Co higher. That compares the best order of each sort on the structure and k-points of the search's rougher runs, and so leaves out what each gains by relaxing."]}}